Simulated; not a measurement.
{"material": "Ti on AlSb(001)", "family": "semiconductors under one contact", "design": {"semiconductor": "AlSb", "face": "(001)", "contact": "Ti"}, "name": "Ti on AlSb(001)", "semiconductor": "AlSb", "semiconductor_face": "(001)", "contact": "Ti", "contact_structure": "hcp", "contact_space_group": "P6_3/mmc", "spin": "none, so any magnetic order is left out", "terminating_element": null, "segregated_element": null, "method": "Periodic cells of alternating semiconductor and contact, each with two interfaces and its own orientation of the contact, which takes the strain. The learned potential PET-MAD chose each cell's endings and arrangement. Our DFT code then relaxed all but the semiconductor's middle in r²SCAN (PAW, 480 eV). A barrier joins r²SCAN's Fermi level to the bulk's HSE06 band edges through the electrostatic potential in that middle, with spin–orbit coupling in the valence edge. It and the interface energy are means of the cell's two interfaces. The interface energy is against the bulk semiconductor and the strained contact, whose strain energy is the learned potential's, at the chemical potentials given, which are in the middle of any range that is left free, and against the pure element for any added atoms. That with no reservoir has each cell at the potentials that favour it least, of those that the two crystals allow. A relaxation has settled once its forces are under 0.12 eV/Å and the next step promises under 0.03 eV, or once they are under 0.35 eV/Å and two steps have gained under 0.03 eV.", "check_against_measurements": {"summary": "The calculated electron barriers were compared with 84 published values, for cleanly laid metals and a few silicides on 16 semiconductors, and their difference between two semiconductors under one contact was 0.42 eV off (root mean square), or 0.38 eV without two partly finished cases. Diamond, SiC, GaN and ZnO were then set aside, as their barriers had been 0.6 to 1.2 eV off in separate checks of changing the contact, and on the other eleven it was 0.30 eV off, against 0.58 eV for predicting none, with barriers that were 0.16 eV too low on average, and nearly 0.4 eV on ZnS, ZnTe and CdTe. The difference between two contacts on one III–V crystal was worse than predicting none, and so was that between two nitrides or other such compounds on Si or Ge. On Ge, counting a later comparison, six of the seven contacts that were calculated under 0.35 eV measure 0.49 to 0.60. The ordered alloys, InAs, GaSb, AlSb, AlP, BP, BAs, BeTe, CdSe, the polar faces of CdS, compound contacts on any of these but Si and Ge, hole barriers, interface energies and the effect of changing the face are unchecked.", "properties": {"electron barrier": {"bar": "missed, with an error in a change of 0.42 eV, against a bar of 0.40 and 1.50 for predicting no change, once two partly finished cases are counted", "least_change_taken_as_resolved": "0.45 eV"}}, "failed": {"a barrier's change between two contacts on one III–V crystal": "an error in a change of 0.22 eV, against a bar of 0.40 and 0.17 for predicting no change", "a barrier's change between two nitrides or other such compounds on Si or Ge": "an error in a change of 0.36 eV, against a bar of 0.40 and 0.26 for predicting no change"}}, "notes": ["every interface is clean and at 0 K; the search lets the outer 3 to 4 Å of each crystal mix, which for a reactive metal can take up most or all of the contact, as that may be only 11 Å thick", "the search is short and can miss the lowest arrangement, and the barriers have no image lowering or band bending", "the k-mesh is shifted to leave out the zone's centre, so states at a band's very edge aren't sampled; a negative barrier means that the Fermi level lies in the band, and its size is rough", "VASP supplied the band edges' small steps from the k-mesh to the true extrema, and the spin–orbit shift"], "caution": "Some of these results are doubtful; see the notes after them.", "electron_barrier_eV": 0.88, "hole_barrier_eV": 0.69, "hse06_band_gap_eV": 1.57, "interface_energy_J_per_m2": 0.11, "interface_energy_with_no_reservoir_J_per_m2": 0.23, "values_are": "means over the cells", "cells_without_a_result": 0, "barrier_standard_error_eV": 0.09, "barrier_standard_error_is": "from the difference between a cell's two interfaces", "chemical_potentials_against_the_elements_eV": {"Al": -0.27, "Sb": -0.27, "Ti": 0.0}, "cells": [{"contact_face": "(0001)", "contact_strains_percent": [3.2, -0.7], "area_angstrom2": 114.6, "formula": "Al42Sb48Ti83", "electron_barrier_eV": 0.99, "hole_barrier_eV": 0.58, "interface_energy_J_per_m2": 0.06, "rough_electron_barriers_at_the_semiconductors_upper_and_lower_faces_from_the_field_in_its_middle_eV": [0.87, 1.11], "depth_of_the_deepest_atom_whose_bonding_differs_from_the_bulks_angstrom": 4.5, "k_mesh": [4, 2, 1], "largest_force_eV_per_angstrom": 0.096, "relaxation_settled": true, "thickest_mixed_layer_angstrom": 2.3, "contact_atoms": 83, "contact_atoms_over_3.6_angstrom_from_the_semiconductors": 37, "structure_from_the_learned_potential": {"lattice_angstrom": [[-8.74, 0.0, 0.0], [-4.37, -13.11, 0.0], [-0.099, 5.058, 34.928]], "species": ["Ti", "Ti", "Ti", "Ti", "Ti", "Ti", "Ti", "Ti", "Ti", "Ti", "Ti", "Ti", "Ti", "Ti", "Ti", "Sb", "Ti", "Ti", "Sb", "Ti", "Ti", "Ti", "Ti", "Ti", "Sb", "Sb", "Sb", "Sb", "Ti", "Ti", "Al", "Al", "Al", "Al", "Al", "Al", "Sb", "Sb", "Sb", "Sb", "Sb", "Sb", "Al", "Al", "Al", "Al", "Al", "Al", "Sb", "Sb", "Sb", "Sb", "Sb", "Sb", "Al", "Al", "Al", "Al", "Al", "Al", "Sb", "Sb", "Sb", "Sb", "Sb", "Sb", "Al", "Al", "Al", "Al", "Al", "Al", "Sb", "Sb", "Sb", "Sb", "Sb", "Sb", "Al", "Al", "Al", "Al", "Al", "Al", "Sb", "Sb", "Sb", "Sb", "Sb", "Sb", "Al", "Al", "Al", "Al", "Al", "Al", "Sb", "Sb", "Sb", "Sb", "Sb", "Sb", "Al", "Al", "Al", "Al", "Ti", "Ti", "Al", "Sb", "Sb", "Sb", "Al", "Ti", "Ti", "Sb", "Sb", "Ti", "Ti", "Sb", "Ti", "Ti", "Ti", "Ti", "Ti", "Ti", "Ti", "Ti", "Ti", "Ti", "Ti", "Ti", "Ti", "Ti", "Ti", "Ti", "Ti", "Ti", "Ti", "Ti", "Ti", "Ti", "Ti", "Ti", "Ti", "Ti", "Ti", "Ti", "Ti", "Ti", "Ti", "Ti", "Ti", "Ti", "Ti", "Ti", "Ti", "Ti", "Ti", "Ti", "Ti", "Ti", "Ti", "Ti", "Ti", "Ti", "Ti", "Ti", "Ti", "Ti", "Ti", "Ti", "Ti"], "cartesian_positions_angstrom": [[-0.616, -1.023, -13.259], [-2.282, -3.973, -13.279], [-6.632, -1.157, -13.181], [-6.569, -11.801, -13.261], [-8.1, -8.87, -13.138], [-6.646, -6.27, -13.012], [-3.824, -6.368, -12.976], [-9.631, -6.422, -12.965], [-12.346, -11.694, -12.971], [-5.259, -9.078, -12.877], [-3.378, -1.291, -12.974], [-9.388, -11.324, -12.98], [-5.094, -3.704, -12.927], [-11.142, -9.06, -12.906], [-8.072, -3.765, -12.713], [-1.304, -2.5, -11.024], [-4.984, -0.202, -11.097], [-8.01, -0.37, -10.847], [-7.453, -10.497, -10.948], [-9.586, -8.406, -10.756], [-6.504, -13.052, -10.756], [-5.317, -5.276, -10.659], [-2.271, -5.132, -10.701], [-6.586, -8.002, -10.573], [-6.468, -2.631, -10.591], [-3.713, -7.772, -10.524], [-8.226, -5.798, -10.502], [-10.833, -11.025, -10.507], [-4.768, -10.647, -10.258], [-3.839, -2.465, -10.071], [-3.621, -0.01, -8.506], [-5.226, -13.05, -8.428], [-3.57, -4.582, -8.385], [-9.512, -4.489, -8.305], [-8.052, -8.673, -8.345], [-5.293, -8.617, -8.236], [-8.757, -6.581, -6.834], [-8.753, -2.167, -7.049], [-4.386, -6.557, -6.852], [-4.299, -2.251, -7.05], [-8.707, -10.964, -6.988], [-4.395, -10.882, -7.037], [-6.555, -10.925, -5.408], [-6.555, -6.555, -5.408], [-10.925, -10.925, -5.408], [-2.185, -6.555, -5.408], [-2.185, -2.185, -5.408], [-6.555, -2.185, -5.408], [-6.555, -8.74, -3.863], [-6.555, -4.37, -3.863], [-10.925, -8.74, -3.863], [-2.185, -4.37, -3.863], [-6.555, -13.11, -3.863], [-10.925, -13.11, -3.863], [0.0, 0.0, -2.318], [-4.37, -8.74, -2.318], [-4.37, 0.0, -2.318], [-8.74, -8.74, -2.318], [-8.74, -4.37, -2.318], [-4.37, -4.37, -2.318], [-4.37, -10.925, -0.772], [-4.37, -6.555, -0.772], [-8.74, -10.925, -0.772], [-8.74, -6.555, -0.772], [-8.74, -2.185, -0.772], [-4.37, -2.185, -0.772], [-6.555, -2.185, 0.772], [-10.925, -10.925, 0.772], [-2.185, -2.185, 0.772], [-6.555, -10.925, 0.772], [-6.555, -6.555, 0.772], [-10.925, -6.555, 0.772], [-10.925, -13.11, 2.318], [-10.925, -8.74, 2.318], [-6.555, -13.11, 2.318], [-6.555, -8.74, 2.318], [-6.555, -4.37, 2.318], [-2.185, -4.37, 2.318], [-4.37, -4.37, 3.863], [-4.37, 0.0, 3.863], [-8.74, -4.37, 3.863], [0.0, 0.0, 3.863], [-4.37, -8.74, 3.863], [-8.74, -8.74, 3.863], [-4.37, -2.185, 5.408], [-8.74, -10.925, 5.408], [-8.74, -2.185, 5.408], [-4.37, -10.925, 5.408], [-4.37, -6.555, 5.408], [-8.74, -6.555, 5.408], [-2.193, -6.526, 6.928], [-2.169, -2.217, 6.929], [-6.562, -6.481, 6.823], [-6.538, -2.147, 7.034], [-10.944, -10.988, 6.955], [-6.57, -10.81, 7.033], [-1.867, -0.03, 8.347], [-6.531, -4.456, 8.447], [-11.144, -8.728, 8.492], [-6.778, -8.463, 8.51], [-1.981, -4.417, 8.577], [-10.616, -13.034, 8.669], [-4.42, -4.913, 10.086], [-4.641, -7.949, 10.167], [-8.964, -8.317, 10.187], [-8.498, 0.01, 10.29], [-8.438, -5.309, 10.323], [-11.049, -10.857, 10.381], [-2.245, -6.446, 10.362], [-5.19, -10.659, 10.583], [-4.738, -2.231, 10.646], [-8.618, -2.664, 10.751], [-2.51, -0.807, 10.743], [-2.313, -3.91, 12.128], [-3.877, -6.471, 12.494], [-6.753, -6.588, 12.487], [-9.444, -11.945, 12.515], [-6.724, -1.292, 12.591], [-9.593, -6.533, 12.579], [-11.152, -8.921, 12.641], [-6.571, -11.834, 12.738], [-8.31, -9.266, 12.73], [-5.318, -3.995, 12.682], [-12.395, -11.785, 12.824], [-5.205, -9.127, 12.796], [-0.87, -1.177, 12.847], [-8.216, -4.064, 13.026], [-3.685, -1.306, 13.088], [-2.227, -5.5, 14.789], [-1.111, -2.926, 14.91], [-6.556, -2.859, 14.95], [-5.376, -5.639, 14.931], [-10.931, -10.724, 15.002], [-8.1, -10.96, 14.995], [-5.424, -0.27, 14.978], [-6.718, -8.285, 14.943], [-3.82, -3.285, 14.932], [-5.254, -10.874, 15.042], [-9.717, -8.2, 15.039], [-8.127, -0.521, 15.045], [-3.79, -8.259, 15.09], [-8.184, -5.845, 15.075], [-2.213, -0.275, 15.171], [-3.873, -1.438, 17.143], [-6.693, -1.322, 17.386], [-5.32, -4.02, 17.33], [-0.822, -1.381, 17.355], [-8.186, -3.899, 17.116], [-6.631, -6.653, 17.261], [-2.323, -3.95, 17.298], [-9.683, -6.629, 17.351], [-8.198, -9.191, 17.241], [-3.776, -6.438, 17.192], [-11.013, -9.252, 17.379], [-9.574, -11.854, 17.269], [-5.254, -9.254, 17.289], [-12.492, -11.861, 17.287], [-6.69, -11.779, 17.469], [-3.878, -3.026, 19.659], [-6.716, -2.99, 19.613], [-5.168, -5.629, 19.662], [-9.62, -3.052, 19.584], [-8.096, -5.56, 19.522], [-6.696, -8.363, 19.486], [-2.287, -5.645, 19.661], [-9.452, -8.14, 19.78], [-8.272, -10.797, 19.618], [-3.754, -8.12, 19.465], [-11.12, -11.03, 19.697], [-5.171, -0.313, 19.633], [-5.123, -10.882, 19.643], [-8.301, -0.345, 19.756], [-2.411, -0.616, 19.524]]}, "structure_relaxed_in_r2scan": {"lattice_angstrom": [[-8.74, 0.0, 0.0], [-4.37, -13.11, 0.0], [-0.115, 5.058, 34.841]], "species": ["Ti", "Ti", "Ti", "Ti", "Ti", "Ti", "Ti", "Ti", "Ti", "Ti", "Ti", "Ti", "Ti", "Ti", "Ti", "Sb", "Ti", "Ti", "Sb", "Ti", "Ti", "Ti", "Ti", "Ti", "Sb", "Sb", "Sb", "Sb", "Ti", "Ti", "Al", "Al", "Al", "Al", "Al", "Al", "Sb", "Sb", "Sb", "Sb", "Sb", "Sb", "Al", "Al", "Al", "Al", "Al", "Al", "Sb", "Sb", "Sb", "Sb", "Sb", "Sb", "Al", "Al", "Al", "Al", "Al", "Al", "Sb", "Sb", "Sb", "Sb", "Sb", "Sb", "Al", "Al", "Al", "Al", "Al", "Al", "Sb", "Sb", "Sb", "Sb", "Sb", "Sb", "Al", "Al", "Al", "Al", "Al", "Al", "Sb", "Sb", "Sb", "Sb", "Sb", "Sb", "Al", "Al", "Al", "Al", "Al", "Al", "Sb", "Sb", "Sb", "Sb", "Sb", "Sb", "Al", "Al", "Al", "Al", "Ti", "Ti", "Al", "Sb", "Sb", "Sb", "Al", "Ti", "Ti", "Sb", "Sb", "Ti", "Ti", "Sb", "Ti", "Ti", "Ti", "Ti", "Ti", "Ti", "Ti", "Ti", "Ti", "Ti", "Ti", "Ti", "Ti", "Ti", "Ti", "Ti", "Ti", "Ti", "Ti", "Ti", "Ti", "Ti", "Ti", "Ti", "Ti", "Ti", "Ti", "Ti", "Ti", "Ti", "Ti", "Ti", "Ti", "Ti", "Ti", "Ti", "Ti", "Ti", "Ti", "Ti", "Ti", "Ti", "Ti", "Ti", "Ti", "Ti", "Ti", "Ti", "Ti", "Ti", "Ti", "Ti", "Ti"], "cartesian_positions_angstrom": [[-0.626, -1.039, -13.251], [-2.319, -3.961, -13.204], [-6.661, -1.123, -13.214], [-6.559, -11.795, -13.197], [-8.104, -8.864, -13.092], [-6.589, -6.22, -13.099], [-3.851, -6.374, -13.012], [-9.652, -6.359, -12.995], [-12.384, -11.654, -12.964], [-5.238, -9.079, -12.892], [-3.425, -1.254, -13.0], [-9.42, -11.333, -12.981], [-5.1, -3.73, -12.944], [-11.134, -9.01, -12.935], [-8.078, -3.743, -12.715], [-1.262, -2.51, -10.957], [-4.981, -0.148, -11.093], [-8.032, -0.366, -10.883], [-7.57, -10.532, -10.869], [-9.642, -8.418, -10.721], [-6.535, -13.052, -10.736], [-5.336, -5.246, -10.697], [-2.251, -5.172, -10.674], [-6.538, -8.031, -10.636], [-6.45, -2.567, -10.62], [-3.688, -7.718, -10.5], [-8.197, -5.843, -10.567], [-10.889, -11.054, -10.487], [-4.824, -10.548, -10.365], [-3.82, -2.464, -10.136], [-3.638, -0.032, -8.488], [-5.223, -13.045, -8.428], [-3.59, -4.59, -8.39], [-9.534, -4.462, -8.343], [-8.039, -8.69, -8.362], [-5.312, -8.632, -8.247], [-8.762, -6.562, -6.869], [-8.756, -2.175, -7.047], [-4.388, -6.583, -6.861], [-4.31, -2.282, -7.044], [-8.704, -10.965, -6.995], [-4.393, -10.879, -7.036], [-6.555, -10.925, -5.408], [-6.555, -6.555, -5.408], [-10.925, -10.925, -5.408], [-2.185, -6.555, -5.408], [-2.185, -2.185, -5.408], [-6.555, -2.185, -5.408], [-6.555, -8.74, -3.863], [-6.555, -4.37, -3.863], [-10.925, -8.74, -3.863], [-2.185, -4.37, -3.863], [-6.555, -13.11, -3.863], [-10.925, -13.11, -3.863], [0.0, 0.0, -2.318], [-4.37, -8.74, -2.318], [-4.37, 0.0, -2.318], [-8.74, -8.74, -2.318], [-8.74, -4.37, -2.318], [-4.37, -4.37, -2.318], [-4.37, -10.925, -0.772], [-4.37, -6.555, -0.772], [-8.74, -10.925, -0.772], [-8.74, -6.555, -0.772], [-8.74, -2.185, -0.772], [-4.37, -2.185, -0.772], [-6.555, -2.185, 0.772], [-10.925, -10.925, 0.772], [-2.185, -2.185, 0.772], [-6.555, -10.925, 0.772], [-6.555, -6.555, 0.772], [-10.925, -6.555, 0.772], [-10.925, -13.11, 2.318], [-10.925, -8.74, 2.318], [-6.555, -13.11, 2.318], [-6.555, -8.74, 2.318], [-6.555, -4.37, 2.318], [-2.185, -4.37, 2.318], [-4.37, -4.37, 3.863], [-4.37, 0.0, 3.863], [-8.74, -4.37, 3.863], [0.0, 0.0, 3.863], [-4.37, -8.74, 3.863], [-8.74, -8.74, 3.863], [-4.37, -2.185, 5.408], [-8.74, -10.925, 5.408], [-8.74, -2.185, 5.408], [-4.37, -10.925, 5.408], [-4.37, -6.555, 5.408], [-8.74, -6.555, 5.408], [-2.186, -6.568, 6.892], [-2.17, -2.217, 6.942], [-6.566, -6.507, 6.854], [-6.533, -2.127, 7.03], [-10.948, -10.968, 6.974], [-6.574, -10.817, 7.029], [-1.789, -0.026, 8.353], [-6.49, -4.442, 8.454], [-11.144, -8.697, 8.525], [-6.765, -8.498, 8.559], [-1.955, -4.478, 8.52], [-10.516, -13.014, 8.651], [-4.374, -4.861, 10.092], [-4.583, -7.956, 10.204], [-8.994, -8.34, 10.244], [-8.398, -0.018, 10.279], [-8.411, -5.314, 10.334], [-11.013, -10.879, 10.421], [-2.239, -6.366, 10.456], [-5.16, -10.666, 10.558], [-4.701, -2.207, 10.727], [-8.659, -2.678, 10.761], [-2.506, -0.719, 10.746], [-2.285, -3.805, 12.354], [-3.876, -6.485, 12.604], [-6.743, -6.596, 12.509], [-9.474, -11.931, 12.539], [-6.729, -1.317, 12.63], [-9.556, -6.539, 12.626], [-11.171, -8.922, 12.651], [-6.6, -11.749, 12.732], [-8.331, -9.238, 12.776], [-5.362, -4.026, 12.686], [-12.433, -11.844, 12.816], [-5.228, -9.154, 12.791], [-0.866, -1.133, 12.843], [-8.188, -4.065, 13.034], [-3.65, -1.222, 13.12], [-2.183, -5.468, 14.843], [-1.055, -2.896, 14.923], [-6.552, -2.871, 14.952], [-5.376, -5.616, 14.952], [-10.917, -10.705, 15.01], [-8.087, -10.995, 15.012], [-5.429, -0.264, 15.015], [-6.649, -8.292, 14.975], [-3.78, -3.236, 14.92], [-5.244, -10.876, 15.054], [-9.807, -8.109, 15.037], [-8.095, -0.527, 15.068], [-3.835, -8.314, 15.146], [-8.16, -5.886, 15.076], [-2.168, -0.232, 15.163], [-3.835, -1.399, 17.094], [-6.678, -1.334, 17.363], [-5.28, -3.98, 17.299], [-0.827, -1.355, 17.322], [-8.163, -3.905, 17.083], [-6.619, -6.626, 17.29], [-2.312, -3.91, 17.294], [-9.687, -6.607, 17.352], [-8.23, -9.125, 17.154], [-3.748, -6.405, 17.146], [-11.001, -9.235, 17.407], [-9.589, -11.822, 17.269], [-5.275, -9.253, 17.326], [-12.487, -11.831, 17.24], [-6.684, -11.746, 17.417], [-3.866, -2.97, 19.568], [-6.718, -3.02, 19.566], [-5.168, -5.603, 19.619], [-9.614, -3.025, 19.548], [-8.116, -5.511, 19.492], [-6.741, -8.368, 19.448], [-2.34, -5.592, 19.601], [-9.472, -8.18, 19.688], [-8.257, -10.784, 19.552], [-3.782, -8.043, 19.406], [-11.148, -11.039, 19.651], [-5.157, -0.327, 19.537], [-5.132, -10.931, 19.642], [-8.277, -0.31, 19.68], [-2.43, -0.575, 19.473]]}}, {"contact_face": "(10-10)", "contact_strains_percent": [5.3, -0.1], "area_angstrom2": 57.3, "formula": "Al21Sb24Ti48", "electron_barrier_eV": 0.77, "hole_barrier_eV": 0.8, "interface_energy_J_per_m2": 0.16, "rough_electron_barriers_at_the_semiconductors_upper_and_lower_faces_from_the_field_in_its_middle_eV": [1.05, 0.5], "depth_of_the_deepest_atom_whose_bonding_differs_from_the_bulks_angstrom": 4.6, "k_mesh": [4, 4, 1], "largest_force_eV_per_angstrom": 0.07, "relaxation_settled": true, "thickest_mixed_layer_angstrom": 2.3, "contact_atoms": 48, "contact_atoms_over_3.6_angstrom_from_the_semiconductors": 26, "structure_from_the_learned_potential": {"lattice_angstrom": [[4.37, 4.37, 0.0], [-8.74, 4.37, 0.0], [4.486, -2.051, 36.884]], "species": ["Ti", "Ti", "Ti", "Ti", "Ti", "Ti", "Ti", "Ti", "Ti", "Ti", "Ti", "Ti", "Ti", "Sb", "Sb", "Ti", "Sb", "Al", "Ti", "Al", "Al", "Sb", "Sb", "Sb", "Al", "Al", "Al", "Sb", "Sb", "Sb", "Al", "Al", "Al", "Sb", "Sb", "Sb", "Al", "Al", "Al", "Sb", "Sb", "Sb", "Al", "Al", "Al", "Sb", "Sb", "Sb", "Al", "Al", "Al", "Sb", "Sb", "Sb", "Al", "Al", "Ti", "Ti", "Sb", "Al", "Sb", "Ti", "Sb", "Ti", "Ti", "Ti", "Ti", "Ti", "Ti", "Ti", "Ti", "Ti", "Ti", "Ti", "Ti", "Ti", "Ti", "Ti", "Ti", "Ti", "Ti", "Ti", "Ti", "Ti", "Ti", "Ti", "Ti", "Ti", "Ti", "Ti", "Ti", "Ti", "Ti"], "cartesian_positions_angstrom": [[0.317, 3.155, -14.056], [-5.081, 4.186, -14.004], [-1.862, 0.862, -13.943], [-2.978, 6.428, -13.876], [-2.337, 3.704, -13.258], [-7.778, 4.841, -13.274], [-5.656, 6.938, -13.282], [-0.098, 6.004, -13.078], [1.17, 4.036, -11.589], [-0.987, 1.864, -11.573], [-4.174, 5.133, -11.44], [-1.946, 7.415, -11.317], [-4.587, 7.902, -10.925], [-6.898, 5.883, -10.769], [-1.469, 4.626, -10.701], [-3.832, 2.47, -10.245], [2.459, 4.991, -9.262], [-5.238, 4.419, -8.902], [-2.449, 6.371, -8.735], [0.038, 4.265, -8.45], [-7.976, 4.375, -8.455], [-4.434, 6.415, -6.938], [0.049, 2.124, -6.9], [-4.391, 2.268, -7.113], [-2.185, 2.185, -5.408], [-2.185, 6.555, -5.408], [2.185, 2.185, -5.408], [-2.185, 4.37, -3.863], [-6.555, 4.37, -3.863], [2.185, 4.37, -3.863], [-8.74, 4.37, -2.318], [0.0, 4.37, -2.318], [-4.37, 4.37, -2.318], [0.0, 2.185, -0.772], [-4.37, 2.185, -0.772], [-4.37, 6.555, -0.772], [-2.185, 6.555, 0.772], [-6.555, 6.555, 0.772], [-2.185, 2.185, 0.772], [-6.555, 4.37, 2.318], [2.185, 4.37, 2.318], [-2.185, 4.37, 2.318], [0.0, 4.37, 3.863], [-4.37, 4.37, 3.863], [0.0, 0.0, 3.863], [-4.37, 2.185, 5.408], [-4.37, 6.555, 5.408], [0.0, 2.185, 5.408], [-6.525, 6.488, 6.898], [-2.224, 2.203, 6.919], [-2.159, 6.485, 7.06], [1.922, 4.344, 8.264], [-6.537, 4.379, 8.544], [-2.042, 4.245, 8.648], [-0.3, 1.005, 9.406], [-4.592, 4.481, 10.519], [0.505, 3.566, 10.538], [-7.206, 5.271, 11.289], [0.266, 6.198, 11.31], [-2.087, 4.594, 11.329], [-5.264, 7.555, 11.316], [-5.877, 3.485, 12.962], [-0.405, 2.341, 12.923], [-3.898, 5.646, 12.979], [1.71, 4.539, 13.094], [-0.966, 5.094, 13.702], [-3.094, 3.059, 13.695], [-4.128, 8.46, 13.804], [-6.465, 6.203, 13.828], [-4.934, 4.447, 15.44], [-2.71, 6.633, 15.429], [-1.574, 1.253, 15.444], [0.521, 3.349, 15.522], [0.12, 6.151, 16.098], [-5.39, 7.296, 16.152], [-2.182, 4.001, 16.238], [-7.554, 5.008, 16.291], [-0.591, 2.235, 17.963], [-3.866, 5.543, 17.955], [1.642, 4.451, 17.936], [-6.006, 3.301, 17.96], [-6.542, 6.124, 18.691], [-1.042, 5.0, 18.66], [-4.338, 8.302, 18.714], [-3.257, 2.847, 18.682], [0.505, 3.282, 20.462], [-2.785, 6.548, 20.399], [-1.706, 1.119, 20.44], [-4.987, 4.403, 20.438], [-5.467, 7.219, 21.2], [-0.004, 6.067, 21.153], [-7.674, 4.927, 21.214], [-2.186, 3.879, 21.134]]}, "structure_relaxed_in_r2scan": {"lattice_angstrom": [[4.37, 4.37, 0.0], [-8.74, 4.37, 0.0], [4.485, -1.964, 36.896]], "species": ["Ti", "Ti", "Ti", "Ti", "Ti", "Ti", "Ti", "Ti", "Ti", "Ti", "Ti", "Ti", "Ti", "Sb", "Sb", "Ti", "Sb", "Al", "Ti", "Al", "Al", "Sb", "Sb", "Sb", "Al", "Al", "Al", "Sb", "Sb", "Sb", "Al", "Al", "Al", "Sb", "Sb", "Sb", "Al", "Al", "Al", "Sb", "Sb", "Sb", "Al", "Al", "Al", "Sb", "Sb", "Sb", "Al", "Al", "Al", "Sb", "Sb", "Sb", "Al", "Al", "Ti", "Ti", "Sb", "Al", "Sb", "Ti", "Sb", "Ti", "Ti", "Ti", "Ti", "Ti", "Ti", "Ti", "Ti", "Ti", "Ti", "Ti", "Ti", "Ti", "Ti", "Ti", "Ti", "Ti", "Ti", "Ti", "Ti", "Ti", "Ti", "Ti", "Ti", "Ti", "Ti", "Ti", "Ti", "Ti", "Ti"], "cartesian_positions_angstrom": [[0.368, 3.261, -14.057], [-5.015, 4.262, -13.993], [-1.762, 0.903, -13.965], [-2.882, 6.512, -13.854], [-2.282, 3.747, -13.246], [-7.731, 4.893, -13.2], [-5.629, 6.954, -13.207], [-0.007, 6.07, -12.997], [1.11, 4.024, -11.549], [-1.157, 1.757, -11.576], [-4.229, 5.124, -11.387], [-1.95, 7.421, -11.273], [-4.588, 7.888, -10.898], [-6.933, 5.887, -10.681], [-1.497, 4.611, -10.682], [-3.843, 2.405, -10.147], [2.474, 4.967, -9.201], [-5.183, 4.4, -8.824], [-2.412, 6.308, -8.714], [0.012, 4.266, -8.418], [-7.864, 4.349, -8.423], [-4.432, 6.389, -6.938], [0.036, 2.093, -6.906], [-4.374, 2.255, -7.048], [-2.185, 2.185, -5.408], [-2.185, 6.555, -5.408], [2.185, 2.185, -5.408], [-2.185, 4.37, -3.863], [-6.555, 4.37, -3.863], [2.185, 4.37, -3.863], [-8.74, 4.37, -2.318], [0.0, 4.37, -2.318], [-4.37, 4.37, -2.318], [0.0, 2.185, -0.772], [-4.37, 2.185, -0.772], [-4.37, 6.555, -0.772], [-2.185, 6.555, 0.772], [-6.555, 6.555, 0.772], [-2.185, 2.185, 0.772], [-6.555, 4.37, 2.318], [2.185, 4.37, 2.318], [-2.185, 4.37, 2.318], [0.0, 4.37, 3.863], [-4.37, 4.37, 3.863], [0.0, 0.0, 3.863], [-4.37, 2.185, 5.408], [-4.37, 6.555, 5.408], [0.0, 2.185, 5.408], [-6.522, 6.496, 6.921], [-2.232, 2.189, 6.903], [-2.141, 6.446, 7.085], [1.981, 4.365, 8.292], [-6.466, 4.37, 8.562], [-1.687, 4.161, 8.625], [-0.217, 1.013, 9.37], [-4.736, 4.457, 10.643], [0.505, 3.591, 10.56], [-7.296, 5.264, 11.376], [0.19, 6.196, 11.349], [-2.198, 4.643, 11.245], [-5.412, 7.615, 11.394], [-5.951, 3.491, 13.057], [-0.486, 2.361, 12.895], [-3.965, 5.649, 12.999], [1.642, 4.643, 13.295], [-1.137, 5.054, 13.703], [-3.141, 3.09, 13.757], [-4.149, 8.517, 13.827], [-6.499, 6.26, 13.818], [-4.987, 4.505, 15.518], [-2.815, 6.613, 15.486], [-1.566, 1.34, 15.457], [0.436, 3.343, 15.506], [0.048, 6.119, 16.054], [-5.5, 7.347, 16.153], [-2.282, 3.976, 16.313], [-7.622, 4.953, 16.345], [-0.566, 2.313, 17.992], [-3.916, 5.659, 17.975], [1.623, 4.55, 17.992], [-5.982, 3.331, 17.995], [-6.596, 6.13, 18.698], [-1.115, 5.001, 18.684], [-4.361, 8.364, 18.764], [-3.283, 2.91, 18.724], [0.54, 3.384, 20.487], [-2.731, 6.645, 20.433], [-1.666, 1.262, 20.474], [-4.963, 4.561, 20.467], [-5.461, 7.338, 21.212], [-0.003, 6.129, 21.163], [-7.666, 5.005, 21.244], [-2.201, 3.953, 21.211]]}}, {"contact_face": "(0001)", "contact_strains_percent": [2.7, -6.5], "area_angstrom2": 114.6, "formula": "Al47Sb55Ti95", "electron_barrier_eV": 0.92, "hole_barrier_eV": 0.66, "interface_energy_J_per_m2": 0.17, "rough_electron_barriers_at_the_semiconductors_upper_and_lower_faces_from_the_field_in_its_middle_eV": [0.81, 1.02], "depth_of_the_deepest_atom_whose_bonding_differs_from_the_bulks_angstrom": 4.6, "k_mesh": [4, 2, 1], "largest_force_eV_per_angstrom": 0.093, "relaxation_settled": true, "thickest_mixed_layer_angstrom": 1.3, "contact_atoms": 95, "contact_atoms_over_3.6_angstrom_from_the_semiconductors": 49, "structure_from_the_learned_potential": {"lattice_angstrom": [[4.37, 8.74, 0.0], [-8.74, 8.74, 0.0], [-2.46, 2.686, 39.224]], "species": ["Ti", "Ti", "Ti", "Ti", "Ti", "Ti", "Ti", "Ti", "Ti", "Ti", "Ti", "Ti", "Ti", "Ti", "Ti", "Ti", "Sb", "Ti", "Sb", "Al", "Sb", "Ti", "Al", "Sb", "Ti", "Sb", "Sb", "Ti", "Ti", "Ti", "Ti", "Al", "Al", "Al", "Sb", "Sb", "Sb", "Sb", "Sb", "Sb", "Al", "Al", "Al", "Al", "Al", "Al", "Sb", "Sb", "Sb", "Sb", "Sb", "Sb", "Al", "Al", "Al", "Al", "Al", "Al", "Sb", "Sb", "Sb", "Sb", "Sb", "Sb", "Al", "Al", "Al", "Al", "Al", "Al", "Sb", "Sb", "Sb", "Sb", "Sb", "Sb", "Al", "Al", "Al", "Al", "Al", "Al", "Sb", "Sb", "Sb", "Sb", "Sb", "Sb", "Al", "Al", "Al", "Al", "Al", "Al", "Sb", "Sb", "Sb", "Sb", "Sb", "Sb", "Al", "Al", "Al", "Al", "Al", "Al", "Sb", "Sb", "Sb", "Sb", "Sb", "Sb", "Al", "Al", "Al", "Al", "Al", "Al", "Ti", "Ti", "Sb", "Ti", "Sb", "Sb", "Ti", "Ti", "Ti", "Sb", "Ti", "Sb", "Sb", "Sb", "Ti", "Ti", "Ti", "Ti", "Ti", "Ti", "Ti", "Ti", "Ti", "Ti", "Ti", "Ti", "Ti", "Ti", "Ti", "Ti", "Ti", "Ti", "Ti", "Ti", "Ti", "Ti", "Ti", "Ti", "Ti", "Ti", "Ti", "Ti", "Ti", "Ti", "Ti", "Ti", "Ti", "Ti", "Ti", "Ti", "Ti", "Ti", "Ti", "Ti", "Ti", "Ti", "Ti", "Ti", "Ti", "Ti", "Ti", "Ti", "Ti", "Ti", "Ti", "Ti", "Ti", "Ti", "Ti", "Ti", "Ti", "Ti", "Ti", "Ti", "Ti", "Ti", "Ti", "Ti", "Ti"], "cartesian_positions_angstrom": [[-0.743, 4.199, -15.558], [-1.058, 6.954, -15.325], [-6.22, 6.46, -15.415], [-4.087, 13.448, -15.44], [-4.642, 16.102, -15.281], [-3.351, 5.365, -15.404], [-6.272, 9.144, -15.356], [-1.155, 9.725, -15.364], [-3.655, 10.829, -15.361], [-1.394, 12.528, -15.32], [-3.628, 8.138, -15.354], [1.393, 11.306, -15.151], [-6.442, 11.825, -15.031], [1.534, 8.617, -15.137], [1.637, 5.846, -15.001], [-0.215, 1.316, -14.733], [0.384, 3.72, -13.156], [-4.606, 6.804, -13.162], [-7.4, 7.918, -13.06], [0.267, 9.875, -12.973], [-4.138, 4.015, -12.981], [-1.797, 5.447, -12.954], [-2.148, 11.128, -13.001], [-4.678, 9.8, -12.962], [-2.529, 13.854, -12.952], [0.333, 7.159, -12.745], [-5.285, 14.02, -12.98], [-2.185, 8.445, -12.884], [-1.757, 2.336, -12.228], [2.899, 8.166, -12.671], [-7.16, 10.449, -11.916], [-3.164, 6.771, -10.866], [-5.825, 6.482, -10.737], [-0.212, 2.095, -9.928], [-2.348, 12.743, -10.236], [-6.552, 12.707, -10.21], [-2.057, 4.374, -10.118], [-2.167, 9.123, -10.069], [2.225, 8.855, -10.073], [-6.606, 8.809, -9.701], [-0.046, 13.123, -8.711], [0.142, 4.558, -8.551], [-4.45, 12.938, -8.586], [0.012, 8.854, -8.551], [-4.287, 8.799, -8.42], [4.29, 8.588, -8.28], [-0.018, 2.254, -6.962], [0.02, 6.668, -6.967], [0.01, 11.008, -6.982], [-4.364, 6.521, -7.005], [-4.361, 10.932, -6.866], [-4.398, 15.096, -6.931], [-6.555, 6.555, -5.408], [-6.555, 10.925, -5.408], [2.185, 6.555, -5.408], [-2.185, 2.185, -5.408], [-2.185, 6.555, -5.408], [-2.185, 10.925, -5.408], [-6.555, 8.74, -3.863], [2.185, 4.37, -3.863], [2.185, 8.74, -3.863], [-2.185, 4.37, -3.863], [-2.185, 8.74, -3.863], [-2.185, 13.11, -3.863], [-4.37, 4.37, -2.318], [-4.37, 8.74, -2.318], [-4.37, 13.11, -2.318], [0.0, 0.0, -2.318], [0.0, 4.37, -2.318], [0.0, 8.74, -2.318], [-4.37, 6.555, -0.772], [-4.37, 10.925, -0.772], [-4.37, 15.295, -0.772], [0.0, 2.185, -0.772], [0.0, 6.555, -0.772], [0.0, 10.925, -0.772], [-2.185, 2.185, 0.772], [-2.185, 6.555, 0.772], [-2.185, 10.925, 0.772], [-6.555, 6.555, 0.772], [-6.555, 10.925, 0.772], [2.185, 6.555, 0.772], [-2.185, 4.37, 2.318], [-2.185, 8.74, 2.318], [-2.185, 13.11, 2.318], [-6.555, 8.74, 2.318], [2.185, 4.37, 2.318], [2.185, 8.74, 2.318], [0.0, 0.0, 3.863], [0.0, 4.37, 3.863], [0.0, 8.74, 3.863], [-4.37, 4.37, 3.863], [-4.37, 8.74, 3.863], [-4.37, 13.11, 3.863], [0.0, 2.185, 5.408], [0.0, 6.555, 5.408], [0.0, 10.925, 5.408], [-4.37, 6.555, 5.408], [-4.37, 10.925, 5.408], [-4.37, 15.295, 5.408], [-6.55, 6.544, 7.032], [-6.578, 10.811, 6.948], [2.176, 6.618, 6.896], [-2.166, 2.26, 6.962], [-2.182, 6.531, 6.893], [-2.181, 10.898, 6.965], [2.004, 4.34, 8.329], [2.316, 8.791, 8.399], [-2.069, 8.678, 8.404], [-2.267, 4.443, 8.57], [-2.253, 13.039, 8.629], [-6.482, 8.729, 8.707], [-4.576, 13.855, 9.725], [-0.1, 5.552, 9.777], [-4.444, 5.395, 9.847], [0.178, 8.284, 9.902], [-4.071, 8.177, 10.068], [-4.418, 16.562, 9.976], [1.697, 4.06, 11.131], [-6.099, 9.355, 11.561], [-0.789, 10.08, 11.796], [-2.223, 12.95, 11.794], [-4.729, 11.779, 11.969], [2.519, 8.458, 12.019], [-4.388, 6.655, 12.227], [0.812, 6.334, 12.186], [-5.123, 14.67, 12.166], [0.302, 1.97, 12.152], [-1.147, 4.399, 12.255], [-1.756, 7.138, 12.351], [0.467, 12.645, 12.328], [-2.635, 15.656, 12.437], [-3.449, 9.439, 12.79], [1.84, 10.409, 13.802], [2.23, 4.669, 14.149], [-6.157, 10.678, 14.313], [-8.497, 8.868, 14.287], [-1.147, 13.975, 14.454], [-0.609, 8.656, 14.479], [-1.071, 11.253, 14.404], [-5.562, 8.156, 14.493], [-3.632, 12.352, 14.459], [-0.396, 5.925, 14.695], [2.17, 7.401, 14.602], [-0.184, 3.194, 14.621], [-3.176, 7.036, 14.789], [-2.703, 4.274, 14.765], [-4.008, 14.959, 14.781], [-3.336, 9.709, 15.246], [-2.192, 12.506, 16.795], [-4.346, 8.11, 17.14], [-2.326, 15.266, 16.847], [-4.723, 10.954, 16.933], [-7.084, 9.28, 16.691], [3.676, 7.651, 16.926], [-4.941, 13.577, 16.821], [1.389, 3.234, 16.833], [-1.158, 1.547, 16.468], [1.219, 5.963, 16.884], [-1.286, 4.343, 17.068], [0.63, 11.419, 16.696], [0.91, 8.672, 16.86], [-1.601, 7.154, 16.956], [-4.022, 5.392, 16.979], [-1.611, 9.854, 17.075], [-3.614, 12.391, 19.22], [-5.965, 8.014, 19.226], [-3.896, 15.1, 19.219], [-6.081, 10.73, 19.224], [0.16, 0.451, 19.133], [2.084, 7.445, 19.268], [2.375, 4.712, 19.176], [-0.099, 3.095, 19.285], [1.867, 10.205, 19.051], [-0.331, 5.808, 19.3], [-2.776, 4.143, 19.425], [-0.811, 11.329, 19.269], [-0.606, 8.551, 19.329], [-3.032, 6.86, 19.351], [-1.176, 14.045, 19.258], [-3.303, 9.713, 19.252], [-2.09, 12.541, 21.578], [-4.321, 8.234, 21.472], [-2.322, 15.255, 21.623], [-4.575, 10.938, 21.56], [-7.083, 9.308, 21.52], [3.682, 7.647, 21.509], [-4.819, 13.685, 21.522], [1.453, 3.285, 21.569], [-1.101, 1.646, 21.556], [1.136, 5.903, 21.658], [-1.405, 4.428, 21.909], [0.621, 11.456, 21.721], [0.839, 8.718, 21.701], [-1.413, 7.087, 21.691], [-4.077, 5.353, 21.634], [-1.852, 9.79, 21.761]]}, "structure_relaxed_in_r2scan": {"lattice_angstrom": [[4.37, 8.74, 0.0], [-8.74, 8.74, 0.0], [-2.478, 2.69, 39.195]], "species": ["Ti", "Ti", "Ti", "Ti", "Ti", "Ti", "Ti", "Ti", "Ti", "Ti", "Ti", "Ti", "Ti", "Ti", "Ti", "Ti", "Sb", "Ti", "Sb", "Al", "Sb", "Ti", "Al", "Sb", "Ti", "Sb", "Sb", "Ti", "Ti", "Ti", "Ti", "Al", "Al", "Al", "Sb", "Sb", "Sb", "Sb", "Sb", "Sb", "Al", "Al", "Al", "Al", "Al", "Al", "Sb", "Sb", "Sb", "Sb", "Sb", "Sb", "Al", "Al", "Al", "Al", "Al", "Al", "Sb", "Sb", "Sb", "Sb", "Sb", "Sb", "Al", "Al", "Al", "Al", "Al", "Al", "Sb", "Sb", "Sb", "Sb", "Sb", "Sb", "Al", "Al", "Al", "Al", "Al", "Al", "Sb", "Sb", "Sb", "Sb", "Sb", "Sb", "Al", "Al", "Al", "Al", "Al", "Al", "Sb", "Sb", "Sb", "Sb", "Sb", "Sb", "Al", "Al", "Al", "Al", "Al", "Al", "Sb", "Sb", "Sb", "Sb", "Sb", "Sb", "Al", "Al", "Al", "Al", "Al", "Al", "Ti", "Ti", "Sb", "Ti", "Sb", "Sb", "Ti", "Ti", "Ti", "Sb", "Ti", "Sb", "Sb", "Sb", "Ti", "Ti", "Ti", "Ti", "Ti", "Ti", "Ti", "Ti", "Ti", "Ti", "Ti", "Ti", "Ti", "Ti", "Ti", "Ti", "Ti", "Ti", "Ti", "Ti", "Ti", "Ti", "Ti", "Ti", "Ti", "Ti", "Ti", "Ti", "Ti", "Ti", "Ti", "Ti", "Ti", "Ti", "Ti", "Ti", "Ti", "Ti", "Ti", "Ti", "Ti", "Ti", "Ti", "Ti", "Ti", "Ti", "Ti", "Ti", "Ti", "Ti", "Ti", "Ti", "Ti", "Ti", "Ti", "Ti", "Ti", "Ti", "Ti", "Ti", "Ti", "Ti", "Ti", "Ti", "Ti"], "cartesian_positions_angstrom": [[-0.785, 4.205, -15.53], [-1.048, 6.924, -15.321], [-6.21, 6.425, -15.43], [-4.054, 13.484, -15.448], [-4.656, 16.155, -15.31], [-3.315, 5.345, -15.441], [-6.221, 9.131, -15.321], [-1.173, 9.677, -15.415], [-3.656, 10.825, -15.358], [-1.386, 12.504, -15.349], [-3.572, 8.115, -15.308], [1.355, 11.309, -15.226], [-6.407, 11.818, -15.017], [1.599, 8.64, -15.167], [1.661, 5.864, -14.94], [-0.184, 1.346, -14.741], [0.429, 3.766, -13.131], [-4.623, 6.798, -13.173], [-7.387, 7.86, -13.072], [0.243, 9.862, -13.013], [-4.143, 4.004, -12.998], [-1.785, 5.442, -12.983], [-2.158, 11.108, -13.011], [-4.685, 9.832, -12.937], [-2.502, 13.839, -12.917], [0.325, 7.18, -12.734], [-5.235, 14.099, -12.96], [-2.19, 8.439, -12.888], [-1.716, 2.318, -12.319], [2.945, 8.193, -12.713], [-7.239, 10.367, -11.989], [-3.139, 6.733, -10.862], [-5.778, 6.452, -10.701], [-0.182, 2.115, -9.962], [-2.344, 12.733, -10.207], [-6.57, 12.737, -10.234], [-2.054, 4.323, -10.145], [-2.185, 9.094, -10.053], [2.24, 8.834, -10.106], [-6.646, 8.767, -9.732], [-0.034, 13.139, -8.709], [0.142, 4.568, -8.568], [-4.478, 12.942, -8.577], [0.021, 8.864, -8.562], [-4.318, 8.789, -8.432], [4.274, 8.608, -8.286], [-0.013, 2.262, -6.959], [0.019, 6.675, -6.967], [0.008, 11.016, -6.979], [-4.37, 6.522, -6.982], [-4.363, 10.92, -6.868], [-4.4, 15.112, -6.926], [-6.555, 6.555, -5.408], [-6.555, 10.925, -5.408], [2.185, 6.555, -5.408], [-2.185, 2.185, -5.408], [-2.185, 6.555, -5.408], [-2.185, 10.925, -5.408], [-6.555, 8.74, -3.863], [2.185, 4.37, -3.863], [2.185, 8.74, -3.863], [-2.185, 4.37, -3.863], [-2.185, 8.74, -3.863], [-2.185, 13.11, -3.863], [-4.37, 4.37, -2.318], [-4.37, 8.74, -2.318], [-4.37, 13.11, -2.318], [0.0, 0.0, -2.318], [0.0, 4.37, -2.318], [0.0, 8.74, -2.318], [-4.37, 6.555, -0.772], [-4.37, 10.925, -0.772], [-4.37, 15.295, -0.772], [0.0, 2.185, -0.772], [0.0, 6.555, -0.772], [0.0, 10.925, -0.772], [-2.185, 2.185, 0.772], [-2.185, 6.555, 0.772], [-2.185, 10.925, 0.772], [-6.555, 6.555, 0.772], [-6.555, 10.925, 0.772], [2.185, 6.555, 0.772], [-2.185, 4.37, 2.318], [-2.185, 8.74, 2.318], [-2.185, 13.11, 2.318], [-6.555, 8.74, 2.318], [2.185, 4.37, 2.318], [2.185, 8.74, 2.318], [0.0, 0.0, 3.863], [0.0, 4.37, 3.863], [0.0, 8.74, 3.863], [-4.37, 4.37, 3.863], [-4.37, 8.74, 3.863], [-4.37, 13.11, 3.863], [0.0, 2.185, 5.408], [0.0, 6.555, 5.408], [0.0, 10.925, 5.408], [-4.37, 6.555, 5.408], [-4.37, 10.925, 5.408], [-4.37, 15.295, 5.408], [-6.547, 6.558, 7.04], [-6.573, 10.821, 6.956], [2.179, 6.642, 6.894], [-2.166, 2.248, 6.962], [-2.186, 6.548, 6.898], [-2.185, 10.901, 6.976], [1.997, 4.362, 8.321], [2.314, 8.792, 8.435], [-2.074, 8.685, 8.438], [-2.275, 4.448, 8.559], [-2.291, 13.065, 8.627], [-6.492, 8.733, 8.714], [-4.604, 13.913, 9.764], [-0.142, 5.538, 9.811], [-4.469, 5.397, 9.829], [0.18, 8.259, 9.974], [-4.091, 8.168, 10.076], [-4.42, 16.609, 10.073], [1.745, 4.051, 11.094], [-6.135, 9.355, 11.608], [-0.93, 10.103, 11.779], [-2.2, 12.978, 11.812], [-4.701, 11.736, 11.913], [2.411, 8.466, 12.037], [-4.378, 6.586, 12.242], [0.826, 6.251, 12.186], [-5.171, 14.652, 12.222], [0.307, 2.003, 12.162], [-1.174, 4.356, 12.292], [-1.741, 7.1, 12.374], [0.477, 12.593, 12.308], [-2.634, 15.636, 12.439], [-3.514, 9.386, 12.801], [1.836, 10.416, 13.867], [2.204, 4.667, 14.245], [-6.177, 10.687, 14.277], [-8.462, 8.86, 14.292], [-1.122, 13.951, 14.452], [-0.606, 8.673, 14.476], [-1.084, 11.256, 14.431], [-5.55, 8.152, 14.501], [-3.624, 12.372, 14.421], [-0.39, 5.967, 14.698], [2.158, 7.389, 14.59], [-0.187, 3.221, 14.62], [-3.153, 7.072, 14.798], [-2.683, 4.297, 14.76], [-4.034, 14.943, 14.787], [-3.344, 9.726, 15.253], [-2.165, 12.498, 16.767], [-4.323, 8.077, 17.186], [-2.305, 15.258, 16.829], [-4.751, 10.914, 16.891], [-7.064, 9.274, 16.677], [3.669, 7.686, 16.927], [-4.924, 13.544, 16.831], [1.429, 3.227, 16.851], [-1.131, 1.573, 16.484], [1.286, 5.982, 16.858], [-1.206, 4.363, 17.074], [0.638, 11.419, 16.666], [0.901, 8.679, 16.866], [-1.599, 7.118, 17.009], [-3.992, 5.396, 16.926], [-1.593, 9.835, 17.077], [-3.577, 12.396, 19.18], [-6.038, 8.006, 19.2], [-3.924, 15.096, 19.197], [-6.041, 10.714, 19.204], [0.164, 0.469, 19.13], [2.069, 7.461, 19.277], [2.366, 4.719, 19.174], [-0.088, 3.08, 19.276], [1.869, 10.198, 19.027], [-0.31, 5.809, 19.332], [-2.751, 4.134, 19.408], [-0.819, 11.337, 19.252], [-0.612, 8.543, 19.37], [-2.975, 6.833, 19.36], [-1.181, 14.054, 19.221], [-3.275, 9.727, 19.257], [-2.065, 12.527, 21.566], [-4.321, 8.216, 21.378], [-2.342, 15.24, 21.593], [-4.574, 10.909, 21.529], [-7.058, 9.316, 21.515], [3.718, 7.642, 21.476], [-4.824, 13.684, 21.494], [1.466, 3.26, 21.565], [-1.109, 1.643, 21.546], [1.148, 5.905, 21.676], [-1.362, 4.418, 21.881], [0.596, 11.437, 21.629], [0.798, 8.718, 21.733], [-1.4, 7.081, 21.74], [-4.096, 5.352, 21.578], [-1.854, 9.785, 21.769]]}}, {"contact_face": "(10-10)", "contact_strains_percent": [-0.7, -5.8], "area_angstrom2": 76.4, "formula": "Al33Sb36Ti62", "electron_barrier_eV": 0.86, "hole_barrier_eV": 0.71, "interface_energy_J_per_m2": 0.08, "rough_electron_barriers_at_the_semiconductors_upper_and_lower_faces_from_the_field_in_its_middle_eV": [1.02, 0.7], "k_mesh": [4, 4, 1], "largest_force_eV_per_angstrom": 0.103, "relaxation_settled": true, "thickest_mixed_layer_angstrom": 1.9, "contact_atoms": 62, "contact_atoms_over_3.6_angstrom_from_the_semiconductors": 36, "structure_from_the_learned_potential": {"lattice_angstrom": [[8.74, 0.0, 0.0], [0.0, 8.74, 0.0], [-3.898, 2.17, 39.187]], "species": ["Ti", "Ti", "Ti", "Ti", "Ti", "Ti", "Ti", "Ti", "Ti", "Ti", "Ti", "Ti", "Ti", "Ti", "Ti", "Ti", "Ti", "Ti", "Sb", "Sb", "Al", "Al", "Al", "Sb", "Ti", "Ti", "Al", "Sb", "Sb", "Sb", "Sb", "Al", "Al", "Al", "Al", "Sb", "Sb", "Sb", "Sb", "Al", "Al", "Al", "Al", "Sb", "Sb", "Sb", "Sb", "Al", "Al", "Al", "Al", "Sb", "Sb", "Sb", "Sb", "Al", "Al", "Al", "Al", "Sb", "Sb", "Sb", "Sb", "Al", "Al", "Al", "Al", "Sb", "Sb", "Sb", "Sb", "Al", "Al", "Al", "Al", "Sb", "Sb", "Sb", "Sb", "Al", "Al", "Al", "Al", "Sb", "Sb", "Sb", "Sb", "Sb", "Al", "Ti", "Ti", "Ti", "Ti", "Ti", "Ti", "Ti", "Ti", "Ti", "Ti", "Ti", "Ti", "Ti", "Ti", "Ti", "Ti", "Ti", "Ti", "Ti", "Ti", "Ti", "Ti", "Ti", "Ti", "Ti", "Ti", "Ti", "Ti", "Ti", "Ti", "Ti", "Ti", "Ti", "Ti", "Ti", "Ti", "Ti", "Ti", "Ti", "Ti", "Ti", "Ti"], "cartesian_positions_angstrom": [[8.308, 0.034, -16.708], [8.308, 4.335, -16.701], [5.334, 4.367, -16.596], [5.333, 0.002, -16.59], [2.438, 8.714, -16.354], [2.436, 4.393, -16.346], [6.805, 6.556, -15.726], [3.965, 2.185, -15.475], [0.978, 6.554, -15.384], [1.159, 2.18, -15.383], [6.816, 2.183, -15.318], [3.932, 6.555, -15.244], [8.564, 0.245, -14.052], [8.568, 4.116, -14.05], [5.662, 4.48, -13.856], [5.665, 8.626, -13.848], [2.637, 0.137, -13.466], [2.634, 4.23, -13.454], [7.535, 6.553, -13.166], [4.432, 2.185, -12.71], [1.461, 6.558, -12.557], [1.008, 2.182, -12.52], [7.201, 2.182, -12.53], [4.177, 6.553, -12.379], [8.623, 4.618, -11.442], [8.618, 8.495, -11.442], [6.319, 6.557, -10.704], [2.221, 0.618, -10.244], [2.23, 3.748, -10.248], [6.48, 3.985, -9.915], [6.474, 0.396, -9.92], [0.07, 4.344, -8.518], [0.061, 0.03, -8.515], [4.241, 4.307, -8.493], [4.239, 0.065, -8.493], [4.344, 6.557, -7.03], [4.348, 2.186, -6.898], [0.034, 6.558, -6.997], [0.022, 2.188, -6.946], [6.555, 2.185, -5.408], [6.555, 6.555, -5.408], [2.185, 2.185, -5.408], [2.185, 6.555, -5.408], [6.555, 4.37, -3.863], [6.555, 0.0, -3.863], [2.185, 4.37, -3.863], [2.185, 0.0, -3.863], [0.0, 0.0, -2.318], [0.0, 4.37, -2.318], [4.37, 0.0, -2.318], [4.37, 4.37, -2.318], [0.0, 2.185, -0.772], [0.0, 6.555, -0.772], [4.37, 2.185, -0.772], [4.37, 6.555, -0.772], [2.185, 6.555, 0.772], [2.185, 2.185, 0.772], [6.555, 6.555, 0.772], [6.555, 2.185, 0.772], [2.185, 0.0, 2.318], [2.185, 4.37, 2.318], [6.555, 0.0, 2.318], [6.555, 4.37, 2.318], [4.37, 4.37, 3.863], [4.37, 0.0, 3.863], [0.0, 4.37, 3.863], [0.0, 0.0, 3.863], [4.37, 6.555, 5.408], [4.37, 2.185, 5.408], [0.0, 6.555, 5.408], [0.0, 2.185, 5.408], [6.558, 2.184, 6.955], [6.553, 6.555, 6.947], [2.18, 2.184, 6.955], [2.185, 6.555, 6.948], [2.214, 4.37, 8.493], [6.532, 4.371, 8.491], [2.213, -0.003, 8.494], [6.531, 8.738, 8.493], [0.001, 4.592, 10.015], [-0.0, 8.519, 10.018], [4.374, 4.428, 10.167], [4.372, 8.662, 10.169], [-0.004, 2.184, 11.542], [2.776, 6.555, 11.78], [5.956, 6.552, 11.771], [2.884, 2.182, 11.811], [5.846, 2.182, 11.795], [8.733, 6.552, 11.828], [4.367, 4.424, 12.968], [4.37, 8.68, 12.97], [1.4, 4.384, 13.035], [1.396, 8.722, 13.034], [7.339, 8.723, 13.037], [7.338, 4.38, 13.037], [0.012, 2.181, 14.475], [0.01, 6.546, 14.561], [2.911, 6.554, 14.626], [5.848, 6.546, 14.614], [2.93, 2.173, 14.634], [5.829, 2.182, 14.622], [4.379, 4.372, 15.734], [1.449, 4.354, 15.754], [4.393, 8.727, 15.739], [1.433, 0.004, 15.752], [7.31, 0.004, 15.753], [7.31, 4.354, 15.759], [1.452, 6.542, 17.284], [1.438, 2.177, 17.283], [7.303, 6.551, 17.277], [7.317, 2.167, 17.275], [4.39, 6.537, 17.29], [4.39, 2.184, 17.268], [-0.005, 8.723, 18.475], [-0.002, 4.359, 18.438], [5.857, 8.73, 18.43], [5.873, 4.353, 18.418], [2.924, 8.73, 18.348], [2.916, 4.353, 18.427], [-0.012, 6.515, 19.962], [-0.013, 2.191, 19.948], [5.848, 6.533, 19.928], [5.844, 2.173, 19.928], [2.906, 6.572, 19.943], [2.911, 2.135, 19.941], [7.289, 8.723, 21.189], [7.277, 4.353, 21.175], [4.426, 8.722, 21.013], [4.36, 4.354, 20.973], [1.385, 8.726, 21.038], [1.515, 4.35, 21.076]]}, "structure_relaxed_in_r2scan": {"lattice_angstrom": [[8.74, 0.0, 0.0], [0.0, 8.74, 0.0], [-4.078, 2.179, 39.236]], "species": ["Ti", "Ti", "Ti", "Ti", "Ti", "Ti", "Ti", "Ti", "Ti", "Ti", "Ti", "Ti", "Ti", "Ti", "Ti", "Ti", "Ti", "Ti", "Sb", "Sb", "Al", "Al", "Al", "Sb", "Ti", "Ti", "Al", "Sb", "Sb", "Sb", "Sb", "Al", "Al", "Al", "Al", "Sb", "Sb", "Sb", "Sb", "Al", "Al", "Al", "Al", "Sb", "Sb", "Sb", "Sb", "Al", "Al", "Al", "Al", "Sb", "Sb", "Sb", "Sb", "Al", "Al", "Al", "Al", "Sb", "Sb", "Sb", "Sb", "Al", "Al", "Al", "Al", "Sb", "Sb", "Sb", "Sb", "Al", "Al", "Al", "Al", "Sb", "Sb", "Sb", "Sb", "Al", "Al", "Al", "Al", "Sb", "Sb", "Sb", "Sb", "Sb", "Al", "Ti", "Ti", "Ti", "Ti", "Ti", "Ti", "Ti", "Ti", "Ti", "Ti", "Ti", "Ti", "Ti", "Ti", "Ti", "Ti", "Ti", "Ti", "Ti", "Ti", "Ti", "Ti", "Ti", "Ti", "Ti", "Ti", "Ti", "Ti", "Ti", "Ti", "Ti", "Ti", "Ti", "Ti", "Ti", "Ti", "Ti", "Ti", "Ti", "Ti", "Ti", "Ti"], "cartesian_positions_angstrom": [[8.476, 0.092, -16.738], [8.474, 4.283, -16.715], [5.546, 4.334, -16.62], [5.493, 0.036, -16.61], [2.621, 8.697, -16.45], [2.605, 4.422, -16.477], [6.986, 6.582, -15.879], [4.108, 2.202, -15.591], [1.168, 6.56, -15.513], [1.37, 2.185, -15.41], [6.984, 2.177, -15.302], [4.143, 6.548, -15.487], [8.83, 0.242, -14.043], [8.826, 4.129, -14.045], [5.898, 4.446, -13.921], [5.884, 8.665, -13.914], [2.884, 0.181, -13.678], [2.875, 4.194, -13.68], [7.735, 6.559, -13.324], [4.638, 2.19, -12.812], [1.657, 6.559, -12.666], [1.308, 2.186, -12.41], [7.461, 2.185, -12.602], [4.342, 6.552, -12.616], [8.731, 4.754, -11.452], [8.731, 8.358, -11.446], [6.426, 6.556, -10.851], [2.249, 0.217, -10.248], [2.245, 4.156, -10.248], [6.558, 4.008, -9.953], [6.558, 0.364, -9.952], [0.106, 4.352, -8.507], [0.11, 0.018, -8.507], [4.306, 4.337, -8.526], [4.306, 0.031, -8.525], [4.346, 6.554, -7.003], [4.35, 2.185, -6.938], [0.023, 6.555, -6.974], [0.02, 2.185, -6.942], [6.555, 2.185, -5.408], [6.555, 6.555, -5.408], [2.185, 2.185, -5.408], [2.185, 6.555, -5.408], [6.555, 4.37, -3.863], [6.555, 0.0, -3.863], [2.185, 4.37, -3.863], [2.185, 0.0, -3.863], [0.0, 0.0, -2.318], [0.0, 4.37, -2.318], [4.37, 0.0, -2.318], [4.37, 4.37, -2.318], [0.0, 2.185, -0.772], [0.0, 6.555, -0.772], [4.37, 2.185, -0.772], [4.37, 6.555, -0.772], [2.185, 6.555, 0.772], [2.185, 2.185, 0.772], [6.555, 6.555, 0.772], [6.555, 2.185, 0.772], [2.185, 0.0, 2.318], [2.185, 4.37, 2.318], [6.555, 0.0, 2.318], [6.555, 4.37, 2.318], [4.37, 4.37, 3.863], [4.37, 0.0, 3.863], [0.0, 4.37, 3.863], [0.0, 0.0, 3.863], [4.37, 6.555, 5.408], [4.37, 2.185, 5.408], [0.0, 6.555, 5.408], [0.0, 2.185, 5.408], [6.557, 2.184, 6.956], [6.547, 6.557, 6.951], [2.183, 2.185, 6.96], [2.193, 6.556, 6.958], [2.239, 4.37, 8.515], [6.504, 4.372, 8.504], [2.23, 0.002, 8.518], [6.494, 8.739, 8.51], [-0.001, 4.618, 9.977], [-0.01, 8.496, 9.985], [4.379, 4.41, 10.218], [4.365, 8.704, 10.227], [-0.011, 2.196, 11.5], [2.754, 6.574, 11.864], [5.955, 6.548, 11.817], [2.836, 2.176, 11.943], [5.854, 2.196, 11.853], [8.729, 6.55, 11.759], [4.344, 4.435, 12.974], [4.385, 8.687, 12.996], [1.364, 4.407, 13.055], [1.332, 8.711, 13.045], [7.36, 8.715, 12.984], [7.357, 4.398, 13.025], [0.009, 2.192, 14.465], [0.005, 6.552, 14.535], [2.922, 6.592, 14.733], [5.812, 6.55, 14.689], [2.945, 2.152, 14.755], [5.78, 2.196, 14.687], [4.35, 4.393, 15.663], [1.459, 4.365, 15.717], [4.414, 8.72, 15.733], [1.385, 0.017, 15.711], [7.327, 0.021, 15.622], [7.298, 4.356, 15.698], [1.448, 6.571, 17.335], [1.406, 2.18, 17.348], [7.29, 6.619, 17.284], [7.324, 2.125, 17.308], [4.372, 6.512, 17.368], [4.38, 2.226, 17.308], [0.003, 8.712, 18.499], [-0.053, 4.408, 18.304], [5.796, 8.751, 18.365], [5.907, 4.361, 18.309], [2.931, 8.759, 18.261], [2.87, 4.354, 18.4], [-0.026, 6.47, 20.062], [-0.023, 2.267, 19.963], [5.88, 6.528, 19.923], [5.837, 2.209, 19.948], [2.878, 6.629, 19.954], [2.915, 2.106, 19.989], [7.289, 8.758, 21.018], [7.232, 4.349, 21.152], [4.461, 8.718, 20.992], [4.336, 4.386, 20.832], [1.353, 8.749, 20.987], [1.556, 4.353, 21.001]]}}], "notes_on_the_results": {"notes": ["in cells 1, 2 and 3 the two interfaces together are rich in the semiconductor's anions, as the search could choose among a face's endings and add atoms; a real contact with fewer to draw on could have another barrier", "in 3 of its 4 cells the two crystals have mixed, so the interface isn't abrupt: the barrier there is that of the mixed layer found, and not of the contact's own crystal and face, and the interface energy includes the heat of that reaction, as far as this thin cell and short search let it go", "the search could add or remove atoms at the chemical potentials given, as if from a reservoir, and the interface energy includes what that gained; had the two crystals been their only source, with pure elements left over, the same cells would give 0.23 J/m², or less if those elements reacted in turn"]}, "run_times": ["structure search with the learned potential PET-MAD, 5 runs (93 to 197 atoms): 563 to 1,285 s each on 16 vCPUs (AMD EPYC, Intel Xeon).", "r²SCAN relaxation in our DFT code, 3 runs (93 to 173 atoms): 120 to 477 s each on 16 vCPUs (AMD EPYC, Intel Xeon).", "r²SCAN single point in our DFT code (173 atoms): 236 s on 60 vCPUs (AMD EPYC).", "r²SCAN single point in our DFT code, 2 runs (93 to 131 atoms): 89 to 214 s each on 16 vCPUs (AMD EPYC).", "r²SCAN relaxation in our DFT code (197 atoms): 190 s on 60 vCPUs (AMD EPYC).", "r²SCAN single point in our DFT code (197 atoms): 159 s on 60 vCPUs (AMD EPYC)."]}